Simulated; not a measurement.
{"material": "amorphous B₄₃H₃₀N₂₇ at 2.489 g/cm³", "family": "covalent amorphous films", "design": {"base": "B", "second": "N", "second_percent": 27, "third": "H", "third_percent": 30, "fourth": null, "fourth_percent": 0, "packing": 93}, "nominal_atomic_percent": {"B": 43.0, "H": 30.0, "N": 27.0}, "method": "One cell of this glass, which learned potentials quenched from the melt and DFT then relaxed. One cell's values scatter about the glass's. Springs hindered gas molecules from forming while it was hot, and where there is Si they also hinder any O from bonding to C or H. The density is an input. So fast a quench leaves far more dangling bonds than a real film has, and the composition may really crystallise or unmix. VASP then calculated the cells in r²SCAN+rVV10 at one k-point, without spin. A cell counts as relaxed if no force is over 0.15 eV/Å. A learned potential proposes how the ions follow a strain or a field, and directions in which it slides are pinned. That can leave one cell's modulus a fifth too high. The moduli are Voigt's averages, an upper bound. Neighbours are counted within 0.4 Å of the sum of their covalent radii but not across four-membered rings, and their means are over the atoms other than hydrogen. The mean bond length averages each kind of bond's median, and leaves out bonds to hydrogen. The formation energy is from the elements' crystals and molecules, whose runs had their own cutoff and k-meshes, with no correction. The electrons' responses are plain r²SCAN's. The spectrum is of independent electrons on a finer mesh, with the empty bands raised by HSE06's shift. The index is at 633 nm, from ε∞ in a finite field, with that spectrum's dispersion. A defect's absorption can pull a cell's index below √ε∞.", "check_against_measurements": {"summary": "Against measurements on deposited films, at their measured densities, this method's mean error, and its root-mean-square error in a change, were: Young's modulus 15% high and 31% (9 cases, and 4 with no value); index 31% high and 76% (10 cases, and 7 with no value); dielectric constant κ 4% low and 23% (13 cases, and 1 with no value). Over amorphous materials of all sorts, they were 1% high and 2% for 50 bond lengths, and 1% high and 13% for 53 coordination numbers. The index did no better than predicting no change. No formation energy or thermal conductivity was compared.", "properties": {"Young's modulus": {"bar": "missed, with an error in a change of 31%, against a bar of 22% and 143% for predicting no change", "least_change_taken_as_resolved": "37%"}, "dielectric constant κ": {"bar": "missed, with an error in a change of 23%, against a bar of 15% and 40% for predicting no change", "least_change_taken_as_resolved": "27%"}, "mean bond length": {"bar": "missed, with an error in a change of 2.7% among films, against a bar of 2% and 22% for predicting no change", "least_change_taken_as_resolved": "4%"}, "mean coordination number": {"bar": "missed, with an error in a change of 13% (15% among films), against a bar of 10% and 69% for predicting no change", "least_change_taken_as_resolved": "17%"}}, "failed": {"refractive index": "an error in a change of 76%, against a bar of 3.5% and 18% for predicting no change"}}, "atoms_in_the_cell": {"B": 54, "H": 38, "N": 34}, "density_g_per_cm3": 2.489, "youngs_modulus_gpa": 358.484, "mean_coordination": 4.33, "mean_bond_length_angstrom": 1.611, "formation_energy_ev_per_atom": -0.426, "pressure_gpa": 15.155, "bulk_modulus_gpa": 226.973, "shear_modulus_gpa": 144.928, "failures": [], "structure_from_the_learned_potential": {"cubic_cell_side_angstrom": 9.015, "positions_angstrom": {"B": [[0.17, 5.578, 6.091], [5.836, 1.023, 8.639], [0.379, 2.431, 2.571], [3.02, 3.202, 8.959], [8.798, 3.179, 6.687], [8.899, 8.518, 0.849], [4.74, 2.774, 6.901], [4.1, 5.413, 1.146], [6.726, 2.133, 6.806], [0.413, 7.412, 7.722], [0.617, 8.676, 3.846], [1.953, 3.384, 4.795], [2.946, 3.208, 2.999], [2.889, 8.26, 6.972], [5.988, 3.518, 0.005], [2.321, 1.619, 7.013], [8.416, 7.61, 3.371], [5.483, 2.725, 4.213], [2.292, 7.577, 0.45], [7.409, 5.645, 4.663], [8.293, 6.806, 1.944], [7.323, 1.769, 1.395], [7.954, 4.23, 1.502], [7.732, 7.457, 5.761], [5.043, 4.556, 4.8], [1.345, 3.672, 3.164], [1.661, 4.304, 0.349], [8.178, 0.317, 3.204], [4.23, 4.084, 2.315], [6.749, 4.47, 6.611], [0.315, 3.691, 4.506], [2.41, 5.946, 1.03], [5.366, 7.707, 6.297], [4.43, 3.843, 0.606], [3.592, 2.609, 1.444], [0.554, 1.479, 4.945], [4.171, 8.115, 2.203], [1.164, 7.782, 5.228], [2.072, 6.237, 2.877], [5.838, 7.397, 3.79], [3.557, 8.52, 4.682], [1.847, 3.023, 1.628], [4.778, 7.715, 8.834], [0.544, 5.446, 3.391], [5.92, 0.943, 3.266], [6.548, 5.986, 0.422], [7.136, 8.004, 8.099], [6.555, 8.382, 1.474], [3.176, 4.856, 8.878], [7.191, 2.037, 5.142], [8.992, 0.845, 7.527], [1.262, 4.979, 1.897], [1.827, 8.077, 2.692], [0.957, 7.13, 3.694]], "H": [[6.319, 6.477, 2.305], [1.298, 5.302, 6.372], [6.257, 4.244, 2.982], [0.069, 0.538, 6.289], [4.01, 0.572, 5.045], [3.263, 2.165, 3.495], [8.312, 4.782, 7.944], [3.589, 0.262, 0.479], [6.854, 0.031, 4.874], [1.176, 1.999, 1.427], [0.714, 4.328, 8.676], [2.965, 5.929, 3.572], [4.116, 1.558, 1.562], [0.914, 3.334, 6.941], [8.841, 7.234, 0.898], [6.216, 1.734, 2.44], [3.128, 0.524, 7.098], [2.822, 3.543, 6.973], [1.199, 2.077, 8.624], [0.171, 6.404, 8.32], [7.187, 6.704, 8.414], [2.535, 4.228, 5.38], [6.718, 2.905, 4.331], [5.51, 6.341, 3.337], [4.932, 5.704, 8.342], [4.35, 6.64, 4.931], [3.68, 3.065, 5.085], [4.173, 6.939, 2.338], [3.333, 5.248, 7.74], [2.167, 6.624, 7.7], [8.025, 2.431, 8.478], [4.078, 5.258, 4.864], [3.987, 6.673, 7.226], [3.081, 0.69, 2.986], [2.595, 1.293, 4.939], [1.732, 0.466, 1.055], [4.972, 1.557, 3.876], [5.106, 0.653, 6.635]], "N": [[8.786, 5.353, 2.055], [8.187, 4.654, 6.94], [5.42, 1.383, 7.256], [8.156, 2.84, 1.887], [4.839, 7.559, 4.927], [3.261, 2.757, 7.473], [3.705, 8.283, 0.705], [6.338, 5.01, 5.38], [6.717, 7.87, 6.662], [8.597, 2.617, 5.246], [8.779, 5.089, 4.637], [1.364, 8.552, 1.26], [6.345, 2.061, 0.39], [1.931, 1.871, 5.45], [1.303, 1.301, 7.986], [6.032, 8.609, 9.014], [5.595, 8.578, 2.679], [0.409, 1.186, 3.468], [7.812, 0.317, 1.659], [0.09, 7.178, 6.208], [5.103, 6.247, 0.17], [2.521, 8.019, 5.617], [3.141, 8.697, 3.161], [6.881, 6.874, 1.536], [8.073, 2.093, 7.521], [6.97, 4.576, 0.541], [5.966, 3.547, 7.41], [1.947, 7.596, 7.946], [8.55, 8.557, 8.325], [4.654, 3.107, 5.396], [7.325, 7.103, 4.358], [4.317, 7.647, 7.338], [5.346, 3.952, 3.336], [7.072, 0.779, 4.231]]}}, "structure_relaxed_by_dft": {"cubic_cell_side_angstrom": 9.015, "positions_angstrom": {"B": [[0.184, 5.541, 6.128], [5.79, 1.024, 8.62], [0.332, 2.473, 2.489], [2.987, 3.206, 8.901], [8.795, 3.103, 6.653], [8.912, 8.56, 0.887], [4.693, 2.767, 6.849], [4.093, 5.41, 1.145], [6.701, 2.134, 6.786], [0.444, 7.395, 7.789], [0.631, 8.771, 3.927], [1.94, 3.39, 4.682], [2.951, 3.197, 2.963], [2.948, 8.309, 7.09], [5.956, 3.526, 8.98], [2.03, 1.978, 6.847], [8.443, 7.647, 3.425], [5.439, 2.736, 4.174], [2.309, 7.569, 0.497], [7.429, 5.656, 4.665], [8.293, 6.804, 2.0], [7.303, 1.781, 1.326], [7.941, 4.246, 1.445], [7.776, 7.513, 5.796], [5.06, 4.588, 4.772], [1.293, 3.672, 3.102], [1.65, 4.358, 0.314], [8.174, 0.344, 3.153], [4.223, 4.114, 2.304], [6.748, 4.463, 6.592], [0.313, 3.685, 4.494], [2.431, 5.955, 1.07], [5.39, 7.677, 6.327], [4.411, 3.846, 0.56], [3.563, 2.599, 1.361], [0.612, 1.346, 4.771], [4.174, 8.124, 2.245], [1.265, 7.647, 5.322], [2.048, 6.268, 2.904], [5.861, 7.412, 3.835], [3.573, 8.551, 4.739], [1.825, 3.036, 1.528], [4.783, 7.672, 8.84], [0.561, 5.354, 3.378], [5.898, 0.943, 3.265], [6.55, 5.985, 0.439], [7.145, 8.012, 8.123], [6.545, 8.39, 1.473], [3.187, 4.863, 8.865], [7.214, 2.026, 5.119], [8.928, 0.775, 7.493], [1.267, 4.976, 1.868], [1.838, 8.098, 2.785], [0.958, 7.151, 3.798]], "H": [[6.303, 6.509, 2.299], [1.308, 5.271, 6.426], [6.295, 4.251, 2.96], [8.777, 0.403, 6.373], [4.037, 0.616, 5.09], [3.331, 2.182, 3.469], [8.307, 4.704, 7.942], [3.615, 0.238, 0.475], [6.884, 0.033, 4.828], [1.12, 2.045, 1.282], [0.692, 4.338, 8.655], [2.951, 5.91, 3.576], [4.067, 1.538, 1.51], [0.927, 3.284, 6.942], [8.873, 7.257, 0.973], [6.13, 1.777, 2.45], [3.307, 0.378, 7.429], [2.908, 3.743, 6.94], [1.569, 1.404, 8.701], [0.169, 6.404, 8.416], [7.193, 6.711, 8.419], [2.519, 4.255, 5.252], [6.695, 2.893, 4.321], [5.545, 6.358, 3.362], [4.965, 5.702, 8.355], [4.348, 6.673, 4.948], [3.648, 3.18, 5.062], [4.179, 6.959, 2.393], [3.354, 5.273, 7.73], [2.191, 6.587, 7.77], [8.012, 2.463, 8.47], [4.083, 5.277, 4.832], [4.019, 6.571, 7.208], [3.101, 0.725, 3.07], [2.725, 1.361, 5.041], [1.759, 0.502, 1.239], [4.93, 1.531, 3.891], [5.036, 0.64, 6.629]], "N": [[8.747, 5.349, 2.054], [8.2, 4.591, 6.929], [5.379, 1.378, 7.226], [8.112, 2.858, 1.806], [4.858, 7.577, 4.956], [3.177, 2.846, 7.373], [3.722, 8.266, 0.735], [6.339, 5.042, 5.387], [6.744, 7.922, 6.677], [8.625, 2.55, 5.22], [8.772, 5.085, 4.66], [1.382, 8.572, 1.318], [6.287, 2.06, 0.368], [1.924, 1.931, 5.33], [1.304, 1.199, 7.747], [6.025, 8.607, 9.006], [5.603, 8.582, 2.695], [0.373, 1.25, 3.297], [7.774, 0.343, 1.639], [0.109, 7.136, 6.288], [5.126, 6.232, 0.186], [2.553, 8.087, 5.709], [3.17, 8.722, 3.215], [6.895, 6.89, 1.542], [8.049, 2.087, 7.529], [6.964, 4.591, 0.491], [5.945, 3.536, 7.366], [1.971, 7.562, 8.003], [8.566, 8.542, 8.39], [4.634, 3.129, 5.357], [7.339, 7.136, 4.408], [4.367, 7.532, 7.354], [5.368, 3.974, 3.309], [7.061, 0.8, 4.196]]}}, "run_times": ["melt and quenches on learned NEPs in LAMMPS, and an anneal on PET-MAD-S 1.6, 6 runs (126 to 130 atoms): 7,805 to 8,184 s each on 4 vCPUs (AMD EPYC).", "r²SCAN+rVV10 relaxation in VASP, 6 runs (126 to 130 atoms): 548 to 1,349 s each on 16 vCPUs (AMD EPYC, Intel Xeon).", "r²SCAN response to a field in VASP, 4 runs (126 to 130 atoms): 528 to 612 s each on 16 vCPUs (AMD EPYC).", "r²SCAN+rVV10 force constants in VASP, 4 runs (126 to 130 atoms): 523 to 632 s each on 16 vCPUs (Intel Xeon).", "r²SCAN+rVV10 elastic constants in VASP, 5 runs (126 to 130 atoms): 948 to 1,407 s each on 16 vCPUs (AMD EPYC).", "HSE06 levels in VASP, 4 runs (126 to 130 atoms): 67 to 88 s each on 16 vCPUs (AMD EPYC).", "r²SCAN optical spectrum in VASP, 4 runs (126 to 130 atoms): 243 to 470 s each on 16 vCPUs (AMD EPYC).", "r²SCAN+rVV10 elastic constants in VASP, with no result: 484 s on 16 vCPUs (AMD EPYC)."]}